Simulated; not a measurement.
{"series": "elimination from an adsorbed fragment, as the site changes (reaction: GeH₂* → Ge* + H₂(g); crystal: Si; face: (001)-2×1; cover of the other sites: H)", "what_changes": "the site", "about": "These values are gathered from the members' own records, and the series may have further members that aren't given here. A pair of members is compared in the methods that have both. The methods disagree on it if two put it in opposite orders, each by more than any stated margin, and it's otherwise too close to tell if one is within that margin. Signs are counted likewise. A percentage is null where the mean size is within the margin. Agreement between methods doesn't show that they're right.", "quantities": [{"quantity": "the reaction energy, in eV", "methods_and_checks": [{"for": ["bridging neighbouring atoms of two dimers in one row (Si and Si)"], "about": "Plane-wave PAW DFT on slabs in the DFT code, with no zero-point terms. A learned potential proposed the structures, r²SCAN+rVV10 converged them, and any other method is a single point on those. This sort of step hasn't been checked against measurements. Where 17 of our saddles' energies from the gas were set against experiments, mostly for small molecules on silicon and metals, r²SCAN+rVV10 was off by 0.38 eV on average (70% of their mean size), and too low in 16. On the same structures the error was 0.30 eV (55%) in rev-vdW-DF2, 0.28 eV (51%) in RPBE. RPBE has no dispersion term, so can put a state that dispersion binds, as it does a large adsorbed molecule, far too high. The methods' agreement is therefore also counted without it. A value “on a cluster” is a hybrid's on the slab, corrected to the named method on a cluster that is cut from it, and so isn't independent of that hybrid's."}, {"for": ["bridging the two atoms of one dimer (Si and Si)"], "about": "Plane-wave PAW DFT on slabs in the DFT code, with no zero-point terms. A learned potential proposed the structures, r²SCAN+rVV10 converged them, and any other method is a single point on those. This sort of step hasn't been checked against measurements. Where 17 of our saddles' energies from the gas were set against experiments, mostly for small molecules on silicon and metals, r²SCAN+rVV10 was off by 0.38 eV on average (70% of their mean size), and too low in 16. On the same structures the error was 0.30 eV (55%) in rev-vdW-DF2, 0.28 eV (51%) in RPBE. RPBE has no dispersion term, so can put a state that dispersion binds, as it does a large adsorbed molecule, far too high. The methods' agreement is therefore also counted without it."}], "members": [{"member": "bridging neighbouring atoms of two dimers in one row (Si and Si)", "r²SCAN+rVV10": 0.67, "CCSD(T) on a cluster": 0.71, "HSE06-D3(BJ)": 0.71, "rev-vdW-DF2": 0.46, "RPBE": 0.41, "ωB97M-V": 0.81}, {"member": "bridging the two atoms of one dimer (Si and Si)", "r²SCAN+rVV10": 1.0, "HSE06-D3(BJ)": 1.01, "rev-vdW-DF2": 0.66, "RPBE": 0.59}], "agreement": {"margin": 0.03, "all methods but CCSD(T) on a cluster and RPBE": {"on_each_member's_sign": {"agree": 2, "disagree": 0}, "on_each_pair's_order": {"agree": 1, "disagree": 0}}, "all methods": {"on_each_member's_sign": {"agree": 2, "disagree": 0}, "on_each_pair's_order": {"agree": 1, "disagree": 0}}, "HSE06-D3(BJ) against r²SCAN+rVV10": {"on_each_member's_sign": {"agree": 2, "disagree": 0}, "on_each_pair's_order": {"agree": 1, "disagree": 0}, "mean_difference": 0.025, "mean_absolute_difference_as_percent_of_the_mean_size": 3.0, "mean_absolute_difference_in_changes_between_members_as_percent_of_their_mean_size": 9.1}, "rev-vdW-DF2 against r²SCAN+rVV10": {"on_each_member's_sign": {"agree": 2, "disagree": 0}, "on_each_pair's_order": {"agree": 1, "disagree": 0}, "mean_difference": -0.275, "mean_absolute_difference_as_percent_of_the_mean_size": 32.9, "mean_absolute_difference_in_changes_between_members_as_percent_of_their_mean_size": 39.4}, "RPBE against r²SCAN+rVV10": {"on_each_member's_sign": {"agree": 2, "disagree": 0}, "on_each_pair's_order": {"agree": 1, "disagree": 0}, "mean_difference": -0.335, "mean_absolute_difference_as_percent_of_the_mean_size": 40.1, "mean_absolute_difference_in_changes_between_members_as_percent_of_their_mean_size": 45.5}}}]}